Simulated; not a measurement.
{"formula": "CdGaON", "space_group": "Pca2_1", "property": "point defect", "of": {"defect": "In on Cd's site"}, "method": {"name": "HSE06 supercell at one k-point, with the atoms held where r²SCAN left them after a search in PBEsol, and corrected for its size", "program": "VASP 6.6.1, with our DFT code for the band gap and the permittivities, and pydefect 0.10.1 for the correction"}, "notes": ["Charges from +1 to −1 were calculated, in a supercell of 64 atoms whose images lie 10.5 Å apart. There, at one mean-value k-point, away from Γ, VASP relaxed ten defect structures with PBEsol, and then, with r²SCAN, the best at each charge that the defect held. A relaxation stops, often at its first step in the second functional, once it is predicted to gain under 4 meV more in the first or 8 meV in the second, and that gain is counted. One that runs out of steps may have up to 50 meV left. The size correction (after Kumagai and Oba) uses a static permittivity of 10.1 to 12.8 by axis.", "Only the nearest neighbours are listed, so longer bonds may be left out.", "A shallow level's depth isn't the hybrid's own, since the model takes its mass and permittivity from the study in r²SCAN.", "The remaining notes are on the crystal's structure and ground state.", "The gap of an oxide of Zn, Cd, In or tetravalent Sn in r²SCAN is often half the real one."], "caution": "Some of these results are doubtful; see the notes after them.", "values": {"host_band_gap_eV": 1.65, "stable_charges": [1, 0], "transition_levels": [{"charges": "+1/0", "above_valence_band_eV": 1.63, "below_conduction_band_eV": 0.02, "kind": "shallow donor"}]}, "structure": {"cell": {"a": 5.803, "b": 6.92, "c": 5.347}, "sites": [["Cd", "4a", 0.0711, 0.1448, 0], ["Ga", "4a", 0.0909, 0.6051, 0.0097], ["O", "4a", 0.0479, 0.1516, 0.4268], ["N", "4a", 0.1042, 0.5937, 0.3694]], "relaxed_in": "r²SCAN", "starting_structure": "a calculated one from the Open Quantum Materials Database"}, "ground_state": {"method": "r²SCAN", "program": "our DFT code", "energy_above_hull_meV_per_atom": 51, "magnetic_order": "none"}, "notes_on_the_results": {"notes": ["VASP then ran HSE06 on two of the defect's structures and on the perfect cell, with the atoms held. Those are the states that were stable in r²SCAN or might become so, and the hybrid hasn't tested any other charge. The valence-band top is the perfect cell's highest level, moved by r²SCAN's step from its k-point to the true top, and the gap of 1.7 eV is HSE06's by our DFT code.", "As the Fermi level rises through the gap, the defect's charge goes from +1 to 0. (+1/0) is shallow: no deeper state of its electron was found, and a hydrogen-like model with a calculated band mass of 0.16 free-electron masses binds it by roughly 0.017 eV. No negative state was found to be stable in the gap.", "Counting from the valence-band top, the study from r²SCAN's energies, in the same gap, has (+1/0) shallow, about 0.017 eV from the conduction-band bottom by a hydrogen-like model.", "At a charge of +1, it has 3 O at 2.09 to 2.14 Å and 1 N at 2.10 Å, where Cd had 1 N at 2.19 Å and 3 O at 2.20 to 2.29 Å.", "In HSE06 some of the charge is in a band at a charge of 0, so that state is left out.", "At a charge of −1 the extra electrons spread widely from each of the search's usual starting structures that settled in PBEsol, whose conduction band lies too low. So four distorted starting structures were relaxed again at a k-point where that band lies 0.99 eV higher. None gave a settled structure with those electrons localised in the gap. A DX centre isn't ruled out.", "These further numbers aren't settled. A state at a charge of 0 isn't counted, since some of the charge is in a band. If it is counted, then by HSE06's own states, at +1 and 0, (+1/0) lies 0.66 eV inside the conduction band. The energy of so spread an electron depends on the cell. At its one k-point, the perfect crystal's lowest empty level lies 1.02 eV above the conduction-band bottom, and the electron gains up to 0.15 eV by exchange with itself."], "on_the_method": {"known_error": "Twenty donors' levels were 0.13 eV from measured ones on average, but the eight deeper than 0.1 eV were 0.3 off and the worst 1.2."}}, "run_times": {"this_property": ["Our DFT code, r²SCAN single point (16 atoms, 48 k-points): 13 s on 4 vCPUs (Intel Xeon 6975P-C).", "Our DFT code, HSE06 single point (16 atoms, 90 k-points): 99 s on 16 vCPUs (AMD EPYC).", "Our DFT code, r²SCAN single point with band energies (16 atoms, 108 k-points, bands at 4 k-points): 3 s on one H100 GPU.", "Our DFT code, r²SCAN DFPT Γ-point phonons, permittivity and Born charges with their ground state (16 atoms, 120 k-points, 1,188-point k-mesh for the density and further k-points of its own for the field's response): 8.2 min on 16 vCPUs (AMD EPYC).", "pydefect, finite-size charge corrections, 10 runs: 2 to 3 s each on 4 vCPUs, summing to 29 s.", "Its runs, timed or not, include those on the perfect crystal, and the semilocal search for the defect's structures."]}}